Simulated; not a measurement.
{"formula": "Au3ZrTe4", "space_group": "P-43m", "property": "electric field gradients and quadrupole couplings", "method": {"name": "r²SCAN+rVV10", "program": "dft", "known_error": "These runs use's own PAW data, which differ from the ground state's."}, "notes": ["The gradients are for atoms at rest. Vzz is the tensor's principal value of largest size. A coupling is the size of eQVzz/h, for the isotope's tabulated quadrupole moment Q (Stone, IAEA, INDC(NDS)-0833, 2021).", "Spin–orbit coupling is left out, which can move the gradients at and beside Au and Te. In our tests it moved some heavy elements' by next to nothing, and Bi's in Bi₂Se₃ by over half."], "caution": "Some of these results are doubtful; see the notes after them.", "structure": {"cell": {"a": 6.167}, "sites": [["Au", "3c", 0, 0.5, 0.5], ["Zr", "1b", 0.5, 0.5, 0.5], ["Te", "4e", 0.2334, 0.2334, 0.2334]], "relaxed_in": "r²SCAN+rVV10", "starting_structure": "a guess, made by putting other elements into a known structure and scaling its cell"}, "values": {"sites": {"Au": {"Vzz_1e21_V_per_m2": -8.67, "asymmetry": 0.0, "Vzz_axis": "along ⟨100⟩", "isotope": "197Au", "quadrupole_coupling_size_MHz": 115, "highest_NQR_line_MHz": 57.3}, "Zr": {"Vzz_1e21_V_per_m2": 0.0}, "Te": {"Vzz_1e21_V_per_m2": -24.8, "asymmetry": 0.0}}}, "ground_state": {"method": "r²SCAN+rVV10", "program": "dft", "energy_above_hull_meV_per_atom": 52, "magnetic_order": "none"}, "notes_on_the_results": {"notes": ["Among the atoms of Au, Vzz lies along 3 different directions.", "By Löwdin's projections in the DFT code, Au's d orbitals hold 9.68 electrons, and dxy + dx²−y² − (dxz + dyz)/2 − dz² is +0.03, with z along the axis of Vzz. These counts move charge from anions to cations, so they compare only between sites with like neighbours, and to about 0.03 electron. A positive imbalance makes Vzz more positive, but uneven p orbitals, which aren't counted, often outweigh it.", "The gradient at Au is less sure than the known error says. Those of linear gold(I) were 11 to 38% too small, and those of square-planar gold(III) up to 1.9 mm/s off, most of all where the measured one is near zero.", "At Te, a coarser mesh of k-points may change the gradient by up to a quarter, or by 0.04 × 10²¹ V/m² where it is small."]}, "run_times": {"this_property": ["r²SCAN+rVV10 single point with electric field gradients (8 atoms, 13×13×13 k-mesh): 87 s on 4 vCPUs (Intel Xeon).", "r²SCAN+rVV10 single point with electric field gradients on a coarser k-mesh as a check (8 atoms, 864 k-points): 64 s on 4 vCPUs (Intel Xeon).", "r²SCAN+rVV10 single point (8 atoms, 500 k-points): 28 s on 4 vCPUs (AMD EPYC).", "Together these used 12 vCPU-minutes."]}}